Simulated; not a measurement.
{"formula": "Na6TiBr8", "space_group": "R-3m", "property": "orbital make-up of the electronic states", "method": {"name": "r²SCAN+U+rVV10 (U = 1.4 eV on Ti), with Löwdin's projections of the states", "program": "our DFT code", "known_error": "In our tests on eleven compounds of Cr to Ni, VASP's U, which acts on other orbitals than our DFT code's, gave the d states 1 to 9 points more of the valence edge, in one made the lowest empty state another band's, and moved the d states' centre up by up to 0.4 eV and the anion's p down by up to 0.6 in the five where those were compared, while another choice of orbitals often changes a share by 10 to 60% of itself."}, "notes": ["Our DFT code projects the states on free atoms' orbitals, made orthogonal by Löwdin's method, and our own script averages over energy, so counts and shares are approximate.", "A shell's centre is the mean energy of the middle 80% of its filled states, over all its element's atoms, and its marks are the means around their 10% and 90% points. Its count includes its share of the bonds, so a formally empty shell has one too.", "Energies are from the valence-band top, and states are counted down to −17 eV. A shell may have gaps between its marks, so its centre is a mean and needn't be a level. Weight in a distant band can pull a mark far out, and the centre too.", "The U lowers the filled states of the shell that it acts on and raises the empty ones, so these figures depend on its size.", "The shares of the highest filled and the lowest empty state are means over any states that are degenerate with them. Those within 0.3 eV can differ, since a flatter band nearby can outweigh that state.", "The rest of the states lies in shells that aren't named, such as most elements' outer s, or in no orbital, as between the atoms. Most metals' empty p shells aren't projected on, so their neighbours' counts and shares take in part of that weight.", "These states are calculated without spin–orbit coupling, which would split Br 4p.", "The remaining notes are on the crystal's structure and ground state.", "In our tests on five chlorides and bromides, the gap in r²SCAN with a U was up to 1.5 eV too narrow.", "r²SCAN+U+rVV10 can choose the wrong magnetic order, or give one to a crystal that really has none.", "With a U, an order of the d orbitals can distort a crystal far more than it really does."], "caution": "The crystal's structure or ground state is in some doubt; see the notes after the results.", "values": {"filled_shells": {"Ti 3d": {"electrons_per_atom": 2.6, "centre_eV": -1.03, "lower_mark_eV": -4.3, "upper_mark_eV": 0.0}, "Br 4p": {"electrons_per_atom": 5.7, "centre_eV": -3.35, "lower_mark_eV": -4.3, "upper_mark_eV": -2.6}}, "shares_within_0.3_eV_of_the_valence_band_top_percent": {"Ti 3d": 88, "Br 4p": 11, "the rest": 2}, "shares_within_0.3_eV_of_the_conduction_band_bottom_percent": {"Ti 3d": 93, "Br 4p": 4, "the rest": 4}, "shares_of_the_highest_filled_state_percent": {"Ti 3d": 87, "Br 4p": 13, "the rest": 1}, "shares_of_the_lowest_empty_state_percent": {"Ti 3d": 91, "Br 4p": 3, "the rest": 6}, "other_spins_edge_below_the_valence_band_top_eV": 2.36, "other_spins_edge_above_the_conduction_band_bottom_eV": 0.56, "top_and_bottom_have_opposite_spins": false}, "structure": {"cell": {"a": 8.303, "c": 20.233}, "sites": [["Na", "9d", 0.5, 0, 0.5], ["Na", "9e", 0.5, 0, 0], ["Ti", "3a", 0, 0, 0], ["Br", "6c", 0, 0, 0.2499], ["Br", "18h", 0.1565, 0.8435, 0.078]], "relaxed_in": "r²SCAN+U+rVV10 (U = 1.4 eV on Ti)", "starting_structure": "a calculated one, made by putting other elements into a structure from the Materials Project or the Crystallography Open Database and relaxing it with the learned potential PET-OMat"}, "ground_state": {"method": "r²SCAN+U+rVV10", "program": "our DFT code", "energy_above_hull_meV_per_atom": 6, "magnetic_order": "ferromagnetic", "kind_of_order_is_decided_in_this_method": false}, "notes_on_the_results": {"notes": ["The remaining notes are on the crystal's structure and ground state.", "The crystal's structure is within 0.1 Å of space group Fm-3m.", "The crystal's relaxation began in space group Fm-3m with 15 atoms in the primitive cell, and didn't keep that symmetry.", "The magnetic order is undecided, since the lowest states are too close to rank with confidence. The spins lie 8.3 Å or more apart and hardly couple, so they would be paramagnetic at all but the lowest temperatures.", "The gap depends on the order: in r²SCAN+U+rVV10 and on the same k-points, another state, with opposed spins and no net moment, has a gap that is 0.08 eV wider.", "The electrons with a U may settle in several states, and this is the lowest that a search found in this cell."]}, "run_times": {"this_property": ["Our DFT code, r²SCAN+U+rVV10 single point with density of states (15 atoms, 4×4×4 k-mesh, 8×8×8 k-mesh for the density of states, spin-polarised): 74 s on 16 vCPUs (Intel Xeon)."]}}